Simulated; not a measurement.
{"formula": "Ba2Sr3As4", "space_group": "P2_1/c", "property": "point defect", "of": {"defect": "N on As's site", "site": ["As", "4e", 0.3954, 0.5349, 0.6785]}, "method": {"name": "r²SCAN+rVV10 supercell at one k-point, searched from several starting structures in PBEsol, corrected for its size, and set against HSE06's band edges", "program": "VASP 6.6.1, with our DFT code for the band edges and the permittivity, and pydefect 0.10.1 for the correction", "known_error": "This sort of defect wasn't checked systematically, but donors' levels deeper than 0.1 eV were 0.4 eV from measured ones on average, and anion vacancies' 0.6 eV; formation energies were 0.5 eV off for Schottky and Frenkel pairs, nearly all in halides, and a like calculation of neutral oxygen vacancies was 0.8 eV off."}, "notes": ["N₂ is taken as no richer than at 1000 K and 1 bar, and all else is at 0 K."], "caution": "Some of these results are doubtful; see the notes after them.", "values": {"host_band_gap_eV": 1.29, "stable_charges": [2, 0], "further_charges_may_be_stable": true, "transition_levels": [{"charges": "+2/0", "above_valence_band_eV": 0.01, "below_conduction_band_eV": 1.28}], "formation_energy_with_fermi_level_at_valence_band_top_eV": {"+4": 2.46, "+2": 1.66, "0": 1.68}, "formation_energy_with_fermi_level_in_mid_gap_eV": 1.68, "growth_for_these_energies": {"favours_the_defect": "most", "chemical_potentials_from_elements_at_0_K_eV": {"N": -1.03, "As": -1.62}, "in_equilibrium_with": ["N₂ gas at 1000 K and 1 bar", "solid Ba₅As₄ (structure by analogy)", "solid Sr₃As₂ (structure by analogy)"]}}, "structure": {"cell": {"a": 8.911, "b": 8.352, "c": 8.284, "beta": 114.13}, "sites": [["Ba", "4e", 0.3058, 0.1785, 0.4529], ["Sr", "2a", 0, 0, 0], ["Sr", "4e", 0.2854, 0.6516, 0.288], ["As", "4e", 0.003, 0.1085, 0.6097], ["As", "4e", 0.3954, 0.5349, 0.6785]], "relaxed_in": "r²SCAN+rVV10", "starting_structure": "a guess, made by putting other elements into another crystal's structure, and relaxing or resizing it with learned potentials"}, "ground_state": {"method": "r²SCAN+rVV10", "program": "our DFT code", "energy_above_hull_meV_per_atom": 0, "magnetic_order": "none"}, "notes_on_the_results": {"notes": ["Charges from +4 to −2 were calculated, in a supercell of 54 atoms whose images lie 11.8 Å apart. There, at one k-point, VASP relaxed 22 defect structures with PBEsol, and then, with r²SCAN+rVV10, the best at each charge that the defect held. A relaxation stops, often at its first step in the second functional, once it is predicted to gain under 4 meV more in the first or 8 meV in the second, and that gain is counted. One that runs out of steps may have up to 50 meV left. The size correction (after Kumagai and Oba) uses a static permittivity of 18 to 21 by axis. Of two sites it is on the one that is lowest at a charge of 0, by 0.57 eV in PBEsol. Its other charges were started only there, and on another site its levels may differ.", "Aligned by the mean electrostatic potential, HSE06's valence-band top lies 0.22 eV below r²SCAN+rVV10's, and its conduction-band bottom 0.16 eV above r²SCAN+rVV10's, whose gap is 0.91 eV with the supercell's settings. Unless it is said below, a deep level stays put while those edges move, so its depth changes by that edge's shift.", "The level (+2/0) is where those two charges cross, but the charge +1 may be stable between them, since its electron might trap itself in so polar a crystal, and no distortion that would trap it was calculated. The charge of 0 may not be stable at all, since the state at a charge of +1 may lie lower.", "At a charge of 0, it has 4 Sr at 2.59 to 2.83 Å and 2 Ba at 2.82 to 3.28 Å, where As had 4 Sr at 3.06 to 3.23 Å and 3 Ba at 3.23 to 3.43 Å, and lies 0.5 Å off the site, and one Sr atom has moved 0.8 Å towards the defect's site. At a charge of +2, it has 1 As at 1.98 Å, 2 Sr at 2.51 Å and 1 Ba at 2.86 Å, where As had 4 Sr at 3.06 to 3.23 Å and 3 Ba at 3.23 to 3.43 Å, and lies 2.0 Å off the site. At a charge of −2, it has 4 Sr at 2.60 to 2.81 Å and 2 Ba at 2.84 to 3.25 Å, where As had 4 Sr at 3.06 to 3.23 Å and 3 Ba at 3.23 to 3.43 Å, and lies 0.5 Å off the site, and one Sr atom has moved 0.8 Å towards the defect's site.", "These further numbers aren't settled. States at a charge of +1 and −1 aren't counted, since a carrier might trap itself more deeply. If they are counted, then by r²SCAN+rVV10's own states, at +4, +3, +2, +1, 0, −1 and −2, the metastable (+2/+1) lies 0.62 eV above the valence-band top, and the metastable (−1/−2) lies 0.49 eV below the conduction-band bottom.", "At a charge of −2, but for the move of the conduction-band bottom to HSE06's, electrons are bound hardly more deeply than in the perfect crystal, if at all, and may lie on the host. So that charge isn't counted. Whether a charge more negative than 0 is stable isn't known, since that turns on an energy that this method can't give.", "These numbers aren't settled, and are only for information. With the Fermi level at the valence-band top, the formation energy came out at 1.84 eV at a charge of +3 and 3.40 eV at −2. Counted from the valence-band top, the runs put the level (0/−2) at 0.86 eV.", "At a charge of +4, where it isn't stable, the last carriers may be the band's own, which only so small a cell holds near the defect. The level (+2/0) lies inside r²SCAN's own valence band, and would leave the gap if it moved with that edge to HSE06's. The level (+2/0) lies so near the valence-band top that the charge +2 may not be stable. At a charge of +2 it has moved so far that it is really an interstitial beside a vacancy. An electron that might trap itself beside it wasn't sought. Only the nearest neighbours are listed, so longer bonds may be left out.", "The remaining notes are on the crystal's structure and ground state.", "At its size, the gap in r²SCAN+rVV10 is typically 20 to 40% too narrow, by our tests, and can be under half the real one."]}, "run_times": {"this_property": ["Our DFT code, r²SCAN single point (18 atoms, 16 k-points): 13 s on 4 vCPUs (Intel Xeon).", "Our DFT code, r²SCAN single point (18 atoms, 72 k-points): 20 s on 16 vCPUs (Intel Xeon).", "Our DFT code, r²SCAN single point with band energies, 4 runs (18 atoms, 16 k-points): from 10 s (bands at 20 k-points) to 20 s (bands at 55 k-points) on 16 vCPUs (Intel Xeon), summing to 61 s.", "Our DFT code, r²SCAN single point with band energies, 3 runs (18 atoms): from 24 s (16 k-points, bands at 5 k-points) to 43 s (36 k-points, bands at 4 k-points) on 4 vCPUs (Intel Xeon), summing to 92 s.", "Our DFT code, HSE06 single point with band energies (18 atoms, 36 k-points, bands at 7 k-points): 10 min on 32 vCPUs (Intel Xeon).", "Our DFT code, r²SCAN DFPT Γ-point phonons, permittivity and Born charges with their ground state (18 atoms, 40 k-points, 192-point k-mesh for the field's response in a reduced basis): 27 min on 16 vCPUs (Intel Xeon).", "pydefect, finite-size charge corrections, 25 runs: 2 to 3 s each on 4 vCPUs, summing to 52 s.", "Its runs, timed or not, include those on the perfect crystal, and any on an element, but not those behind its hull of competing phases."]}}